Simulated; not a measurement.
{"formula": "RbMnH3", "space_group": "P6_3/mmc", "property": "phonon spectrum", "method": {"name": "harmonic phonons by finite displacements in r²SCAN", "program": "Our DFT code for the forces and phonopy 4.13 for the interpolation, with our own scripts for the force constants and sums", "known_error": "In our tests of r²SCAN, 11 of 136 crystals with a measured structure had an imaginary mode, and in 7 crystals whose lowest mode was at 20i to 73i cm⁻¹, VASP's lay within 9 cm⁻¹ of it."}, "notes": ["The force constants are from frozen waves at 6 distinct wavevectors, on a superlattice that is at least 10 Å across.", "Its magnetic state has less symmetry than its space group, as has any distortion that comes with it, which can split modes, and where it makes two kinds of one named point, the softer is listed.", "The LO–TO splitting is from Born charges and ε∞ found by perturbation theory in our DFT code with PBEsol+U, on the crystal as relaxed in PBEsol+U, with a U of 3.9 eV on Mn, so the longitudinal modes and the highest frequency are less sure than the rest.", "The zone's boundary is listed only where a wave doubles the cell.", "The dispersion's lines are in the reciprocal axes of the conventional cell, and run from Γ up to the wave that doubles the primitive cell. A point with * is interpolated, which is least sure for the lowest branches, and can make a real mode imaginary. At ζ = 0 the longitudinal modes have their shift for that direction. The moments make some equivalent directions unlike. Each line is only one of those, and its indices don't say which.", "A negative frequency is an imaginary one.", "The remaining notes are on the crystal's structure and ground state.", "r²SCAN can choose the wrong magnetic order, or give one to a crystal that really has none."], "caution": "Some of these results are doubtful; see the notes after them.", "structure": {"cell": {"a": 6.076, "c": 5.124}, "sites": [["Rb", "2c", "1/3", "2/3", 0.25], ["Mn", "2a", 0, 0, 0], ["H", "6h", 0.8648, 0.7296, 0.25]], "relaxed_in": "r²SCAN", "starting_structure": "a calculated one, made by putting other elements into a structure from the Materials Project or the Crystallography Open Database and relaxing it with the learned potential PET-OMat"}, "values": {"has_imaginary_modes": true, "most_imaginary_frequency_cm-1": -30, "most_imaginary_at": "M", "highest_frequency_cm-1": 1144, "optical_frequencies_at_gamma_cm-1": [29, 33, 46, 50, 81, 81, 109, 109, 320, 361, 483, 551, 556, 640, 685, 687, 690, 691, 840, 842, 978, 980, 990, 990, 1032, 1120, 1144], "frequencies_at_zone_boundary_cm-1": {"M": [-30, 31, 34, 38, 49, 62, 65, 70, 93, 98, 110, 320, 387, 513, 547, 548, 636, 698, 699, 725, 769, 845, 848, 978, 980, 1031, 1035, 1054, 1100, 1137], "L": [43, 43, 47, 47, 69, 69, 90, 90, 96, 96, 238, 238, 455, 455, 610, 610, 619, 619, 786, 786, 834, 834, 932, 932, 983, 983, 1022, 1022, 1101, 1101], "A": [45, 45, 46, 46, 53, 53, 95, 95, 95, 95, 238, 238, 428, 428, 606, 606, 608, 608, 776, 776, 780, 780, 959, 959, 988, 988, 990, 990, 1128, 1128]}, "dispersion_cm-1": {"(ζ, 0, 0)": {"ζ = 0": [0, 0, 0, 29, 33, 46, 50, 81, 81, 109, 127, 321, 361, 483, 551, 556, 640, 685, 690, 691, 773, 840, 842, 978, 990, 990, 1032, 1055, 1120, 1144], "ζ = 1/4*": [-13, 22, 29, 33, 44, 54, 58, 73, 75, 110, 120, 320, 374, 496, 550, 555, 641, 690, 694, 708, 771, 842, 845, 974, 989, 1008, 1033, 1058, 1111, 1141], "ζ = 1/2": [-30, 28, 34, 38, 49, 62, 65, 70, 93, 99, 110, 320, 386, 508, 549, 554, 643, 697, 697, 726, 769, 844, 848, 976, 981, 1034, 1035, 1054, 1100, 1137]}, "(ζ, ζ, 0)": {"ζ = 0": [0, 0, 0, 29, 33, 46, 50, 81, 81, 109, 127, 321, 361, 483, 551, 556, 640, 686, 690, 691, 772, 840, 842, 978, 990, 990, 1032, 1054, 1120, 1144], "ζ = 1/3*": [-21, -21, 34, 55, 55, 61, 64, 66, 94, 103, 103, 320, 390, 517, 548, 549, 638, 710, 710, 740, 740, 846, 847, 973, 976, 1032, 1051, 1054, 1091, 1136], "ζ = 1/2": [-30, 31, 34, 38, 49, 62, 65, 70, 93, 98, 110, 320, 387, 513, 547, 548, 636, 698, 699, 725, 769, 845, 848, 978, 980, 1031, 1035, 1054, 1100, 1137]}, "(0, 0, ζ)": {"ζ = 0": [0, 0, 0, 29, 33, 50, 59, 81, 81, 109, 109, 321, 361, 483, 551, 556, 685, 687, 690, 691, 840, 842, 941, 978, 980, 990, 990, 1032, 1120, 1144], "ζ = 1/4*": [25, 25, 44, 44, 46, 52, 82, 82, 106, 106, 136, 300, 382, 468, 561, 565, 664, 666, 719, 721, 820, 823, 941, 981, 983, 992, 992, 1004, 1123, 1137], "ζ = 1/2": [45, 45, 46, 46, 53, 53, 95, 95, 95, 95, 238, 238, 428, 428, 606, 606, 608, 608, 776, 776, 780, 780, 959, 959, 988, 988, 990, 990, 1128, 1128]}}, "density_of_states": {"bin_width_cm-1": 100, "percent_of_modes": [29, 6, 3, 3, 4, 7, 8, 8, 8, 10, 9, 5], "percent_imaginary": 0.9}, "mean_frequency_cm-1": null, "zero_point_energy_meV_per_atom": null, "vibrational_entropy_J_per_K_mol_atoms": null, "isochoric_heat_capacity_J_per_K_mol_atoms": null}, "ground_state": {"method": "r²SCAN", "program": "our DFT code", "energy_above_hull_meV_per_atom": 21, "magnetic_order": "antiferromagnetic"}, "notes_on_the_results": {"notes": ["There are imaginary modes at 2 of the 6 wavevectors that were calculated. The lowest calculated mode is 30i cm⁻¹ at M. It has 60% of its kinetic energy on Mn and 40% on Rb. Mn moves furthest. So the crystal would distort at 0 K, unless zero-point motion prevents it. Heat can make such a structure stable, which harmonic phonons can't show.", "The optical frequencies at Γ are without the shift of the longitudinal modes, which takes none above the highest.", "The sums over the modes don't count as values, since they need every mode to be real. With every imaginary mode, which is 0.9% of all, taken as a real one of the same size, the sums over the zone give a mean frequency of 522 cm⁻¹, a zero-point energy of 97.1 meV per atom, and at 298 K an entropy of 23.0 and a heat capacity of 14.9 J/(K·mol of atoms). The lowest gap in the spectrum runs from 321 to 361 cm⁻¹.", "The forces are those of its calculated antiferromagnetic order at 0 K.", "The remaining notes are on the crystal's structure and ground state.", "Against the structure on which the magnetic orders were first compared, the lowest one's relaxation strains the crystal by up to 3.1% and shifts atoms by up to 0.07 Å.", "Without a U, the gap in r²SCAN of a compound with moments on an open d shell can be several times too narrow."]}, "run_times": {"this_property": ["Our DFT code, r²SCAN single point, 48 runs (spin-polarised): from 8 s (20 atoms, 96 k-points) to 61 s (40 atoms, 48 k-points) on 16 vCPUs, summing to 19 min.", "Our DFT code, PBEsol+U single point, 2 runs (20 atoms, spin-polarised): 11 s (36 k-points) and 32 s (120 k-points) on 4 vCPUs (Intel Xeon).", "Our DFT code, PBEsol+U relaxation (20 atoms, 36 k-points, spin-polarised, 6 steps): 12 s on 16 vCPUs (Intel Xeon).", "Our DFT code, PBEsol+U single point with band energies, 2 runs (20 atoms, 120 k-points, spin-polarised): 7 s (bands at 18 k-points) and 11 s (bands at 72 k-points) on 16 vCPUs (AMD EPYC).", "Our DFT code, PBEsol+U DFPT permittivity and Born charges with their ground state (20 atoms, 48 k-points, further k-points of its own for the field's response, spin-polarised): 19 s on 16 vCPUs (AMD EPYC).", "phonopy, phonon spectrum and thermal properties from given force constants (10 atoms): 2 s on 4 vCPUs (AMD EPYC).", "phonopy, phonon density of states from given force constants (10 atoms): 1 s on 4 vCPUs (AMD EPYC).", "phonopy, phonon dispersion from given force constants (10 atoms): 1 s on 4 vCPUs (AMD EPYC).", "Together these used 5.3 vCPU-hours."]}}